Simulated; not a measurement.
{"formula": "La2(SeO3)3", "space_group": "Pnma", "property": "point defect", "of": {"defect": "interstitial H"}, "method": {"name": "r²SCAN supercell at one k-point, searched from several starting structures in PBEsol, corrected for its size, and set against HSE06's band edges", "program": "VASP 6.6.1, with our DFT code for the band edges and the permittivity, and pydefect 0.10.1 for the correction", "known_error": "Hydrogen's levels were 0.07 eV from measured ones on average in eight semiconductors, though in wide gaps it came out deep where a shallow state is also seen; formation energies were 0.5 eV off for Schottky and Frenkel pairs, nearly all in halides, and a like calculation of neutral oxygen vacancies was 0.8 eV off."}, "notes": ["Charges from +1 to −1 were calculated, in a supercell of 112 atoms whose images lie 11.1 Å apart. There, at one mean-value k-point, away from Γ, VASP relaxed ten defect structures with PBEsol, and then, with r²SCAN, the best at each charge that the defect held. A relaxation stops, often at its first step in the second functional, once it is predicted to gain under 4 meV more in the first or 8 meV in the second, and that gain is counted. One that runs out of steps may have up to 50 meV left. The size correction (after Kumagai and Oba) uses a static permittivity of 11.0 to 12.3 by axis.", "Only its likeliest places were calculated, so a lower one may have been missed. Only the nearest neighbours are listed, so longer bonds may be left out. HSE06 often makes so wide a gap too narrow, by a few tenths of an eV or, in the widest, by over 2 eV, so levels may lie further from one edge or both than is given, and one just inside the true gap may be missed. The edges' error also passes into the formation energies of charged states, and of those with a shallow or localised carrier.", "The remaining notes are on the crystal's structure and ground state.", "The gap in r²SCAN is typically 20 to 30% too narrow, by our tests."], "caution": "Some of these results are doubtful; see the notes after them.", "values": {"host_band_gap_eV": 5.05, "stable_charges": [1, -1], "transition_levels": [{"charges": "+1/-1", "above_valence_band_eV": 3.15, "below_conduction_band_eV": 1.9}], "formation_energy_with_fermi_level_at_valence_band_top_eV": {"+1": -1.61, "0": 2.09, "-1": 4.7}, "formation_energy_with_fermi_level_in_mid_gap_eV": 0.92, "growth_for_these_energies": {"favours_the_defect": "most", "chemical_potentials_from_elements_at_0_K_eV": {"H": -0.83}, "in_equilibrium_with": ["elemental Se", "solid H₂O from the Materials Project", "solid La(OH)₃ from the Materials Project"]}}, "structure": {"cell": {"a": 8.476, "b": 14.327, "c": 7.1}, "sites": [["La", "8d", 0.1987, 0.0639, 0.1813], ["Se", "4c", 0.4572, 0.25, 0.408], ["Se", "8d", 0.0478, 0.1245, 0.68], ["O", "4c", 0.1565, 0.25, 0.0682], ["O", "8d", 0.0572, 0.6557, 0.7618], ["O", "8d", 0.0745, 0.0403, 0.8508], ["O", "8d", 0.1149, 0.575, 0.413], ["O", "8d", 0.2004, 0.0974, 0.534]], "relaxed_in": "r²SCAN", "starting_structure": "a measured one from the Crystallography Open Database"}, "ground_state": {"method": "r²SCAN", "program": "our DFT code", "energy_above_hull_meV_per_atom": 0, "magnetic_order": "none"}, "notes_on_the_results": {"notes": ["Aligned by the mean electrostatic potential, HSE06's valence-band top lies 0.59 eV below r²SCAN's, and its conduction-band bottom 0.42 eV above r²SCAN's, whose gap is 4.04 eV with the supercell's settings. Unless it is said below, a deep level stays put while those edges move, so its depth changes by that edge's shift.", "The level (+1/−1) takes more than one electron at once (negative U), and there the charge 0 lies 0.55 eV higher.", "At a charge of +1, it has 1 O at 1.02 Å, and one O atom has moved 1.2 Å off its site. At a charge of −1, it has 1 Se at 1.52 Å.", "From H₂ gas at 1000 K and 1 bar, whatever else that would form, H⁺ costs −1.73 eV with the Fermi level at the valence-band top.", "Much of the conduction-band bottom lies on La, whose 4f levels r²SCAN misplaces, so the defect's levels are less sure than usual.", "H₂ and O₂ are taken as no richer than at 1000 K and 1 bar, and all else is at 0 K. Steam and hydrogen's other gaseous compounds are counted only as solids at 0 K, so in a crystal that hydrogen reduces easily the true formation energy is higher. With the Fermi level less than 1.61 eV above the valence-band top, or less than 0.35 eV below the conduction-band bottom, its energy is below zero, so it would form until it had pushed the Fermi level back.", "The remaining notes are on the crystal's structure and ground state.", "Learned potentials relaxed some other structures of this formula and put them higher, and DFT didn't calculate them, so one may still be lower."]}, "run_times": {"this_property": ["Our DFT code, r²SCAN single point (56 atoms, 12 k-points): 23 s on 4 vCPUs (AMD EPYC).", "Our DFT code, HSE06 single point with band energies (56 atoms, 8 k-points, bands at 1 k-point): 6.2 min on 32 vCPUs (AMD EPYC).", "Our DFT code, r²SCAN single point with band energies (56 atoms, 24 k-points, bands at 4 k-points): 18 s on 16 vCPUs (AMD EPYC).", "Our DFT code, r²SCAN DFPT Γ-point phonons, permittivity and Born charges with their ground state (56 atoms, 12 k-points, further k-points of its own for the field's response): 3.9 min on 16 vCPUs (AMD EPYC).", "pydefect, finite-size charge corrections, 11 runs: 2 to 3 s each on 4 vCPUs, summing to 24 s.", "Its runs, timed or not, include those on the perfect crystal, and any on an element, but not those behind its hull of competing phases."]}}